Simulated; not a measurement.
{"material": "Hf₂Au on c-BN(110)", "family": "contacts to nitride semiconductors", "design": {"semiconductor": "c-BN", "face": "(110)", "contact": "Hf2Au"}, "name": "Hf₂Au on c-BN(110)", "semiconductor": "c-BN", "semiconductor_face": "(110)", "contact": "Hf2Au", "contact_structure": "relaxed from COD 1510176", "contact_space_group": "I4/mmm", "spin": "none, so any magnetic order is left out", "terminating_element": null, "segregated_element": null, "method": "Periodic cells of alternating semiconductor and contact, each with two interfaces and its own orientation of the contact, which takes the strain. The learned potential PET-MAD chose each cell's endings and arrangement. Our DFT code then relaxed all but the semiconductor's middle in r²SCAN (PAW, 480 eV). A barrier joins r²SCAN's Fermi level to the bulk's HSE06 band edges through the electrostatic potential in that middle, with spin–orbit coupling in the valence edge. It and the interface energy are means of the cell's two interfaces. The interface energy is against the bulk semiconductor and the strained contact, whose strain energy is the learned potential's, at the chemical potentials given, which are in the middle of any range that is left free, and against the pure element for any added atoms. That with no reservoir has each cell at the potentials that favour it least, of those that the two crystals allow. A relaxation has settled once its forces are under 0.12 eV/Å and the next step promises under 0.03 eV, or once they are under 0.35 eV/Å and two steps have gained under 0.03 eV.", "check_against_measurements": {"summary": "This method failed its comparison with measurements on such contacts. Against published electron barriers of 13 contacts on GaN and AlN, it was 1.16 eV off (root mean square), though studies of n-type and p-type layers differ by more than that among themselves. Within one study, the difference between two contacts was 1.00 eV off, which is worse than the 0.42 eV of predicting none. AlGaN₂, BN, most compounds and interface energies are unchecked. That comparison came before the search was made to favour stoichiometric faces, and a rerun of most of its cases was still worse than predicting none. The calculated gaps of GaN and AlN are 3.15 and 5.61 eV, against a measured 3.43 (Liu et al., MRS Proceedings) and 6.02 (Physical Review B 82, 075208, 2010). So these values are this method's, and aren't known to be a real contact's.", "properties": {}}, "notes": ["with one cell, the barrier is that of the arrangement found, and another search could give a different one", "every interface is clean and at 0 K; the search lets the outer 3 to 4 Å of each crystal mix, which for a reactive metal can take up most or all of the contact, as that may be only 11 Å thick", "the search is short and can miss the lowest arrangement, and the barriers have no image lowering or band bending", "the k-mesh is shifted to leave out the zone's centre, so states at a band's very edge aren't sampled; a negative barrier means that the Fermi level lies in the band, and its size is rough", "VASP supplied the band edges' small steps from the k-mesh to the true extrema, and the spin–orbit shift", "in choosing the cells, any more or less N than a stoichiometric face has was priced at whichever end of the semiconductor's range of chemical potentials favours it least"], "electron_barrier_eV": 3.13, "hole_barrier_eV": 2.65, "hse06_band_gap_eV": 5.78, "interface_energy_J_per_m2": 2.49, "interface_energy_with_no_reservoir_J_per_m2": 2.83, "values_are": "means over the cells", "cells_without_a_result": 0, "barrier_standard_error_eV": 0.27, "barrier_standard_error_is": "from the 0.27 eV by which such a contact's cells usually scatter", "chemical_potentials_against_the_elements_eV": {"B": -1.32, "N": -1.32, "Hf": -0.35, "Au": -0.69}, "cells": [{"contact_face": "(001)", "contact_strains_percent": [6.2, 0.1], "area_angstrom2": 55.4, "formula": "Au16B89Hf29N90", "electron_barrier_eV": 3.13, "hole_barrier_eV": 2.65, "interface_energy_J_per_m2": 2.49, "rough_electron_barriers_at_the_semiconductors_upper_and_lower_faces_from_the_field_in_its_middle_eV": [3.29, 2.98], "k_mesh": [4, 4, 1], "largest_force_eV_per_angstrom": 0.254, "relaxation_settled": true, "thickest_mixed_layer_angstrom": 0.0, "contact_atoms": 45, "contact_atoms_over_3.6_angstrom_from_the_semiconductors": 32, "structure_from_the_learned_potential": {"lattice_angstrom": [[0.0, 7.227, 0.0], [-7.665, 0.0, 0.0], [3.608, -0.691, 36.05]], "species": ["Au", "Au", "Au", "Au", "Au", "Au", "Hf", "Hf", "Hf", "Hf", "N", "N", "N", "B", "N", "N", "B", "B", "B", "N", "B", "B", "N", "B", "N", "B", "B", "N", "N", "N", "N", "B", "B", "B", "B", "N", "B", "N", "N", "B", "N", "N", "N", "B", "B", "B", "N", "B", "N", "N", "B", "N", "B", "N", "B", "N", "B", "B", "N", "N", "N", "N", "N", "N", "B", "B", "B", "B", "B", "B", "N", "N", "N", "N", "N", "N", "B", "B", "B", "B", "B", "B", "N", "N", "N", "N", "N", "N", "B", "B", "B", "B", "B", "B", "N", "N", "N", "N", "N", "N", "B", "B", "B", "B", "B", "B", "N", "N", "N", "N", "N", "N", "B", "B", "B", "B", "B", "B", "N", "N", "N", "N", "N", "N", "B", "B", "B", "B", "B", "B", "N", "B", "N", "B", "N", "N", "B", "B", "N", "N", "B", "B", "N", "B", "N", "N", "B", "N", "B", "N", "N", "B", "B", "B", "B", "B", "N", "B", "B", "B", "N", "N", "N", "N", "N", "B", "B", "B", "N", "N", "B", "B", "N", "N", "N", "N", "B", "B", "B", "B", "N", "B", "N", "B", "B", "N", "N", "N", "N", "Hf", "Hf", "Hf", "Hf", "Hf", "Au", "Au", "Au", "Au", "Au", "Hf", "Hf", "Hf", "Hf", "Hf", "Hf", "Hf", "Hf", "Hf", "Hf", "Au", "Au", "Au", "Au", "Au", "Hf", "Hf", "Hf", "Hf", "Hf", "Hf", "Hf", "Hf", "Hf", "Hf"], "cartesian_positions_angstrom": [[-4.411, 1.876, -12.161], [-5.991, 4.412, -12.149], [-0.047, 0.467, -11.774], [-1.149, 3.281, -11.753], [-2.371, 6.117, -11.587], [-5.146, 6.715, -10.659], [-3.825, 4.17, -10.307], [-2.51, 1.404, -10.142], [-6.349, 2.229, -10.106], [-0.012, 5.239, -10.02], [-1.257, 4.485, -8.299], [-6.388, 0.923, -8.296], [-1.314, 0.829, -8.311], [-5.099, 0.1, -8.27], [-3.772, 0.843, -8.294], [-6.423, 4.473, -8.292], [-2.542, 3.626, -8.29], [-5.124, 3.65, -8.27], [-7.658, 0.073, -8.233], [-3.829, 4.477, -8.254], [-0.005, 3.641, -8.188], [-2.552, 0.112, -7.992], [-5.12, 6.309, -7.083], [-3.851, 5.401, -7.032], [0.006, 6.31, -7.037], [-6.388, 5.414, -7.038], [-1.261, 5.392, -7.029], [-5.107, 2.689, -7.029], [-2.546, 2.698, -7.029], [-0.008, 2.658, -7.02], [-2.552, 6.258, -7.021], [-3.821, 1.828, -7.012], [-6.382, 1.798, -7.002], [-1.286, 1.81, -6.999], [-5.11, -0.0, -5.744], [-6.385, 4.514, -5.76], [-7.665, -0.004, -5.724], [-1.283, 0.89, -5.746], [-3.829, 0.896, -5.756], [-5.112, 3.607, -5.73], [-6.388, 0.891, -5.745], [-3.84, 4.51, -5.746], [-1.271, 4.503, -5.748], [-2.556, 3.614, -5.734], [0.006, 3.607, -5.726], [-2.555, -0.01, -5.696], [-5.109, 6.322, -4.487], [-6.384, 5.414, -4.465], [-7.665, 6.316, -4.472], [-5.111, 2.704, -4.469], [-3.835, 5.411, -4.459], [-2.555, 6.316, -4.462], [-1.274, 5.41, -4.458], [0.003, 2.708, -4.469], [-3.835, 1.803, -4.456], [-2.559, 2.71, -4.475], [-1.276, 1.81, -4.456], [-6.386, 1.802, -4.455], [-1.278, 4.517, -3.194], [-1.278, 0.903, -3.194], [-6.387, 4.517, -3.194], [-6.387, 0.903, -3.194], [-3.832, 4.517, -3.194], [-3.832, 0.903, -3.194], [0.0, 0.0, -3.194], [0.0, 3.613, -3.194], [-5.11, 0.0, -3.194], [-5.11, 3.613, -3.194], [-2.555, 0.0, -3.194], [-2.555, 3.613, -3.194], [0.0, 6.323, -1.916], [0.0, 2.71, -1.916], [-5.11, 6.323, -1.916], [-5.11, 2.71, -1.916], [-2.555, 6.323, -1.916], [-2.555, 2.71, -1.916], [-6.387, 1.807, -1.916], [-6.387, 5.42, -1.916], [-3.832, 1.807, -1.916], [-3.832, 5.42, -1.916], [-1.278, 1.807, -1.916], [-1.278, 5.42, -1.916], [-6.387, 0.903, -0.639], [-6.387, 4.517, -0.639], [-3.832, 0.903, -0.639], [-3.832, 4.517, -0.639], [-1.278, 0.903, -0.639], [-1.278, 4.517, -0.639], [-5.11, 3.613, -0.639], [-5.11, 7.227, -0.639], [-2.555, 3.613, -0.639], [-2.555, 7.227, -0.639], [0.0, 3.613, -0.639], [0.0, 7.227, -0.639], [-5.11, 2.71, 0.639], [-5.11, 6.323, 0.639], [-2.555, 2.71, 0.639], [-2.555, 6.323, 0.639], [-7.665, 2.71, 0.639], [-7.665, 6.323, 0.639], [-3.832, 5.42, 0.639], [-3.832, 1.807, 0.639], [-1.278, 5.42, 0.639], [-1.278, 1.807, 0.639], [-6.387, 5.42, 0.639], [-6.387, 1.807, 0.639], [-3.832, 4.517, 1.916], [-3.832, 0.903, 1.916], [-1.278, 4.517, 1.916], [-1.278, 0.903, 1.916], [-6.387, 4.517, 1.916], [-6.387, 0.903, 1.916], [-2.555, 0.0, 1.916], [-2.555, 3.613, 1.916], [0.0, 0.0, 1.916], [0.0, 3.613, 1.916], [-5.11, 0.0, 1.916], [-5.11, 3.613, 1.916], [-2.555, 6.323, 3.194], [-2.555, 2.71, 3.194], [0.0, 6.323, 3.194], [0.0, 2.71, 3.194], [-5.11, 6.323, 3.194], [-5.11, 2.71, 3.194], [-1.278, 1.807, 3.194], [-1.278, 5.42, 3.194], [-6.387, 1.807, 3.194], [-6.387, 5.42, 3.194], [-3.832, 1.807, 3.194], [-3.832, 5.42, 3.194], [-3.833, 4.519, 4.467], [-5.106, 3.61, 4.458], [-3.83, 0.902, 4.462], [-2.551, -0.005, 4.458], [-6.383, 4.513, 4.471], [-1.278, 0.905, 4.471], [-5.11, -0.001, 4.459], [-2.555, 3.609, 4.464], [-6.39, 0.902, 4.469], [-1.277, 4.511, 4.471], [-0.002, -0.006, 4.467], [0.004, 3.608, 4.471], [-5.111, 2.701, 5.732], [-3.831, 1.799, 5.729], [-2.556, 2.7, 5.738], [-2.551, 6.309, 5.734], [-3.833, 5.421, 5.731], [-5.114, 6.319, 5.744], [-1.272, 1.804, 5.741], [-7.662, 2.704, 5.755], [0.005, 6.308, 5.753], [-6.39, 1.798, 5.741], [-6.387, 5.404, 5.754], [-1.27, 5.405, 5.75], [-5.113, 3.611, 6.973], [-2.556, -0.008, 6.99], [-3.829, 0.899, 7.003], [-2.545, 3.613, 7.004], [-5.112, -0.002, 7.012], [-7.656, -0.019, 7.021], [-3.835, 4.51, 7.003], [-6.387, 0.887, 7.021], [-1.279, 0.875, 7.014], [-1.274, 4.511, 7.046], [-6.387, 4.502, 7.054], [-0.005, 3.594, 7.067], [-3.824, 1.812, 8.255], [-1.283, 1.802, 8.248], [-5.111, 2.673, 8.268], [-2.543, 2.706, 8.276], [-3.822, 5.432, 8.254], [-6.412, 1.799, 8.276], [-2.562, 6.318, 8.294], [-0.017, 2.64, 8.298], [-5.114, 6.308, 8.313], [-7.657, 6.304, 8.335], [-1.269, 5.419, 8.332], [-6.391, 5.404, 8.354], [-5.082, 3.728, 9.279], [-2.598, 0.09, 9.469], [-3.85, 0.93, 9.507], [-2.506, 3.658, 9.539], [-3.825, 4.422, 9.539], [-5.102, 0.043, 9.559], [-0.017, 0.057, 9.565], [-6.41, 0.928, 9.57], [-1.317, 0.902, 9.592], [-1.357, 4.653, 9.666], [-6.232, 4.477, 9.672], [-0.137, 3.175, 10.457], [-2.951, 1.669, 11.318], [-1.376, 6.114, 11.312], [-4.821, 5.15, 11.317], [-6.317, 0.453, 11.617], [-5.212, 2.747, 12.652], [-7.088, 5.111, 12.96], [-2.33, 3.988, 13.041], [-0.9, 1.1, 13.186], [-3.68, 6.876, 13.202], [-6.112, 0.306, 14.856], [-4.629, 4.647, 14.839], [-3.16, 1.849, 14.879], [-1.488, 6.084, 14.876], [0.03, 3.17, 14.845], [-0.783, 1.052, 16.772], [-6.883, 5.366, 16.821], [-5.386, 2.482, 16.855], [-3.842, 6.844, 16.78], [-2.316, 3.946, 16.818], [-3.007, 1.777, 18.65], [-1.53, 6.13, 18.542], [-0.087, 3.187, 18.592], [-6.193, 0.321, 18.621], [-4.568, 4.673, 18.603], [-0.769, 1.043, 20.464], [-6.93, 5.396, 20.372], [-5.385, 2.509, 20.349], [-3.827, 6.802, 20.345], [-2.277, 3.947, 20.455], [-3.18, 1.687, 22.274], [-1.538, 6.083, 22.418], [0.124, 3.295, 22.374], [-6.128, 0.326, 22.339], [-4.614, 4.711, 22.329]]}, "structure_relaxed_in_r2scan": {"lattice_angstrom": [[0.0, 7.227, 0.0], [-7.665, 0.0, 0.0], [3.551, -0.803, 36.169]], "species": ["Au", "Au", "Au", "Au", "Au", "Au", "Hf", "Hf", "Hf", "Hf", "N", "N", "N", "B", "N", "N", "B", "B", "B", "N", "B", "B", "N", "B", "N", "B", "B", "N", "N", "N", "N", "B", "B", "B", "B", "N", "B", "N", "N", "B", "N", "N", "N", "B", "B", "B", "N", "B", "N", "N", "B", "N", "B", "N", "B", "N", "B", "B", "N", "N", "N", "N", "N", "N", "B", "B", "B", "B", "B", "B", "N", "N", "N", "N", "N", "N", "B", "B", "B", "B", "B", "B", "N", "N", "N", "N", "N", "N", "B", "B", "B", "B", "B", "B", "N", "N", "N", "N", "N", "N", "B", "B", "B", "B", "B", "B", "N", "N", "N", "N", "N", "N", "B", "B", "B", "B", "B", "B", "N", "N", "N", "N", "N", "N", "B", "B", "B", "B", "B", "B", "N", "B", "N", "B", "N", "N", "B", "B", "N", "N", "B", "B", "N", "B", "N", "N", "B", "N", "B", "N", "N", "B", "B", "B", "B", "B", "N", "B", "B", "B", "N", "N", "N", "N", "N", "B", "B", "B", "N", "N", "B", "B", "N", "N", "N", "N", "B", "B", "B", "B", "N", "B", "N", "B", "B", "N", "N", "N", "N", "Hf", "Hf", "Hf", "Hf", "Hf", "Au", "Au", "Au", "Au", "Au", "Hf", "Hf", "Hf", "Hf", "Hf", "Hf", "Hf", "Hf", "Hf", "Hf", "Au", "Au", "Au", "Au", "Au", "Hf", "Hf", "Hf", "Hf", "Hf", "Hf", "Hf", "Hf", "Hf", "Hf"], "cartesian_positions_angstrom": [[-4.321, 2.017, -12.131], [-5.963, 4.543, -12.104], [0.099, 0.576, -11.915], [-1.208, 3.388, -11.92], [-2.344, 6.292, -11.662], [-5.082, 6.829, -10.619], [-3.771, 4.374, -10.297], [-2.418, 1.525, -10.052], [-6.311, 2.29, -10.048], [-0.004, 5.436, -9.974], [-1.254, 4.513, -8.295], [-6.384, 0.969, -8.293], [-1.319, 0.876, -8.27], [-5.104, 0.102, -8.362], [-3.761, 0.878, -8.289], [-6.431, 4.431, -8.34], [-2.547, 3.647, -8.303], [-5.092, 3.656, -8.275], [-7.658, 0.061, -8.356], [-3.825, 4.51, -8.24], [-0.03, 3.659, -8.172], [-2.553, 0.133, -7.986], [-5.115, 6.328, -7.096], [-3.848, 5.428, -7.047], [0.011, 6.332, -7.033], [-6.389, 5.443, -7.053], [-1.252, 5.423, -7.037], [-5.1, 2.704, -7.031], [-2.548, 2.716, -7.021], [-0.015, 2.683, -7.012], [-2.55, 6.291, -7.004], [-3.817, 1.831, -7.031], [-6.382, 1.806, -7.028], [-1.291, 1.814, -7.004], [-5.113, 0.006, -5.77], [-6.384, 4.519, -5.766], [-7.658, 0.003, -5.75], [-1.28, 0.9, -5.731], [-3.829, 0.905, -5.748], [-5.102, 3.619, -5.75], [-6.383, 0.906, -5.745], [-3.838, 4.529, -5.744], [-1.273, 4.522, -5.742], [-2.556, 3.629, -5.748], [-0.003, 3.622, -5.734], [-2.554, 0.007, -5.7], [-5.11, 6.323, -4.484], [-6.385, 5.422, -4.475], [-7.663, 6.321, -4.472], [-5.11, 2.71, -4.472], [-3.837, 5.418, -4.471], [-2.555, 6.321, -4.462], [-1.274, 5.418, -4.467], [0.003, 2.708, -4.469], [-3.834, 1.808, -4.469], [-2.555, 2.713, -4.473], [-1.277, 1.808, -4.464], [-6.383, 1.802, -4.47], [-1.278, 4.517, -3.194], [-1.278, 0.903, -3.194], [-6.387, 4.517, -3.194], [-6.387, 0.903, -3.194], [-3.832, 4.517, -3.194], [-3.832, 0.903, -3.194], [0.0, 0.0, -3.194], [0.0, 3.613, -3.194], [-5.11, 0.0, -3.194], [-5.11, 3.613, -3.194], [-2.555, 0.0, -3.194], [-2.555, 3.613, -3.194], [0.0, 6.323, -1.916], [0.0, 2.71, -1.916], [-5.11, 6.323, -1.916], [-5.11, 2.71, -1.916], [-2.555, 6.323, -1.916], [-2.555, 2.71, -1.916], [-6.387, 1.807, -1.916], [-6.387, 5.42, -1.916], [-3.832, 1.807, -1.916], [-3.832, 5.42, -1.916], [-1.278, 1.807, -1.916], [-1.278, 5.42, -1.916], [-6.387, 0.903, -0.639], [-6.387, 4.517, -0.639], [-3.832, 0.903, -0.639], [-3.832, 4.517, -0.639], [-1.278, 0.903, -0.639], [-1.278, 4.517, -0.639], [-5.11, 3.613, -0.639], [-5.11, 7.227, -0.639], [-2.555, 3.613, -0.639], [-2.555, 7.227, -0.639], [0.0, 3.613, -0.639], [0.0, 7.227, -0.639], [-5.11, 2.71, 0.639], [-5.11, 6.323, 0.639], [-2.555, 2.71, 0.639], [-2.555, 6.323, 0.639], [-7.665, 2.71, 0.639], [-7.665, 6.323, 0.639], [-3.832, 5.42, 0.639], [-3.832, 1.807, 0.639], [-1.278, 5.42, 0.639], [-1.278, 1.807, 0.639], [-6.387, 5.42, 0.639], [-6.387, 1.807, 0.639], [-3.832, 4.517, 1.916], [-3.832, 0.903, 1.916], [-1.278, 4.517, 1.916], [-1.278, 0.903, 1.916], [-6.387, 4.517, 1.916], [-6.387, 0.903, 1.916], [-2.555, 0.0, 1.916], [-2.555, 3.613, 1.916], [0.0, 0.0, 1.916], [0.0, 3.613, 1.916], [-5.11, 0.0, 1.916], [-5.11, 3.613, 1.916], [-2.555, 6.323, 3.194], [-2.555, 2.71, 3.194], [0.0, 6.323, 3.194], [0.0, 2.71, 3.194], [-5.11, 6.323, 3.194], [-5.11, 2.71, 3.194], [-1.278, 1.807, 3.194], [-1.278, 5.42, 3.194], [-6.387, 1.807, 3.194], [-6.387, 5.42, 3.194], [-3.832, 1.807, 3.194], [-3.832, 5.42, 3.194], [-3.833, 4.519, 4.469], [-5.113, 3.619, 4.462], [-3.834, 0.906, 4.468], [-2.553, 0.002, 4.467], [-6.388, 4.522, 4.474], [-1.275, 0.905, 4.467], [-5.115, 0.004, 4.47], [-2.552, 3.617, 4.47], [-6.391, 0.909, 4.47], [-1.276, 4.52, 4.475], [0.001, 0.0, 4.471], [-0.0, 3.617, 4.473], [-5.111, 2.723, 5.737], [-3.83, 1.817, 5.738], [-2.551, 2.72, 5.744], [-2.556, 6.325, 5.741], [-3.832, 5.43, 5.74], [-5.11, 6.329, 5.75], [-1.275, 1.811, 5.742], [-7.669, 2.722, 5.748], [-0.002, 6.326, 5.754], [-6.394, 1.816, 5.745], [-6.392, 5.429, 5.756], [-1.276, 5.424, 5.758], [-5.116, 3.638, 6.988], [-2.566, 0.0, 7.007], [-3.828, 0.914, 7.002], [-2.544, 3.629, 7.03], [-5.106, 0.009, 7.026], [-7.658, -0.001, 7.028], [-3.833, 4.534, 7.016], [-6.382, 0.899, 7.014], [-1.288, 0.883, 7.007], [-1.274, 4.535, 7.046], [-6.393, 4.526, 7.038], [-0.01, 3.622, 7.06], [-3.817, 1.832, 8.274], [-1.284, 1.807, 8.259], [-5.111, 2.694, 8.262], [-2.532, 2.72, 8.28], [-3.829, 5.44, 8.302], [-6.414, 1.825, 8.275], [-2.572, 6.329, 8.302], [-0.019, 2.668, 8.273], [-5.112, 6.335, 8.321], [-7.653, 6.33, 8.338], [-1.266, 5.444, 8.35], [-6.384, 5.427, 8.356], [-5.074, 3.723, 9.301], [-2.614, 0.08, 9.502], [-3.847, 0.951, 9.519], [-2.486, 3.659, 9.615], [-3.819, 4.43, 9.567], [-5.111, 0.071, 9.584], [0.001, 0.087, 9.561], [-6.42, 0.972, 9.562], [-1.308, 0.905, 9.586], [-1.351, 4.682, 9.667], [-6.229, 4.515, 9.642], [-0.097, 3.198, 10.406], [-2.944, 1.745, 11.305], [-1.321, 6.158, 11.267], [-4.843, 5.25, 11.251], [-6.293, 0.614, 11.643], [-5.16, 2.869, 12.669], [-7.006, 5.322, 13.107], [-2.303, 4.095, 13.15], [-0.902, 1.093, 13.191], [-3.792, 6.967, 13.254], [-6.127, 0.389, 14.875], [-4.61, 4.719, 14.868], [-3.134, 1.902, 14.884], [-1.54, 6.175, 14.925], [0.012, 3.245, 14.789], [-0.786, 1.15, 16.836], [-6.908, 5.442, 16.833], [-5.405, 2.561, 16.889], [-3.841, 6.912, 16.854], [-2.298, 3.987, 16.862], [-3.042, 1.824, 18.748], [-1.528, 6.194, 18.571], [-0.05, 3.285, 18.731], [-6.174, 0.385, 18.671], [-4.6, 4.723, 18.626], [-0.783, 1.102, 20.532], [-6.933, 5.471, 20.471], [-5.383, 2.563, 20.466], [-3.845, 6.85, 20.438], [-2.293, 4.014, 20.516], [-3.147, 1.764, 22.383], [-1.559, 6.148, 22.539], [0.067, 3.348, 22.479], [-6.146, 0.381, 22.474], [-4.598, 4.755, 22.462]]}}], "notes_on_the_results": {"notes": ["the search could add or remove atoms at the chemical potentials given, as if from a reservoir, and the interface energy includes what that gained; had the two crystals been their only source, with pure elements left over, the same cells would give 2.83 J/m², or less if those elements reacted in turn"]}, "run_times": ["structure search with the learned potential PET-MAD (224 atoms): 1,188 s on 16 vCPUs (AMD EPYC).", "r²SCAN relaxation in our DFT code (224 atoms): 800 s on 16 vCPUs (Intel Xeon).", "r²SCAN single point in our DFT code (224 atoms): 3,199 s on 16 vCPUs (Intel Xeon)."]}